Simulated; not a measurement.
{"formula": "AgAlSe2", "space_group": "P4_2/m", "property": "shifts of the vibrations at Γ with pressure", "method": {"name": "harmonic modes at Γ, from force constants by displacements in r²SCAN+rVV10, in cells with 2% less and more volume, with the shape and atoms relaxed", "program": "The DFT code, with our own scripts for the modes and their slopes", "known_error": "In our tests on 14 insulators without moments, half of 62 measured slopes, all under 10 cm⁻¹ per GPa, were met within 0.4, and nine in ten within 1.1."}, "notes": ["A Grüneisen parameter is −d ln ν/d ln V, and a slope is that times the frequency over the bulk modulus, both at zero pressure and 0 K.", "Under 50 cm⁻¹ neither a Grüneisen parameter nor a slope counts as a value, since a small error in the forces can change them much.", "In our tests, two codes' Grüneisen parameters differed by up to 0.15 for lines above 170 cm⁻¹, and mostly by up to 0.4 for those from 90 to 150, and none under 90 was compared. For a line near 90 cm⁻¹ that pressure softens fast, they were −5.9 and −4.4.", "Polar modes are taken at their transverse frequencies.", "The remaining notes are on the crystal's structure and ground state.", "r²SCAN+rVV10 puts Cu's and Ag's filled d levels too high, so such a compound's gap is typically 0.6 to 1.1 eV too narrow, and can close."], "structure": {"cell": {"a": 6.095, "c": 6.073}, "sites": [["Ag", "2c", 0, 0.5, 0], ["Al", "2e", 0, 0, 0.25], ["Se", "4j", 0.2521, 0.177, 0]], "relaxed_in": "r²SCAN+rVV10", "starting_structure": "a calculated one from the Open Quantum Materials Database"}, "values": {"highest_mode_slope_cm-1_per_GPa": 5.6, "highest_mode_gruneisen_parameter": 0.19, "least_gruneisen_parameter_of_modes_from_50_cm-1": -0.4, "modes": [{"frequency_cm-1": 30, "symmetry": "Bu", "allowed_in": "neither Raman nor infrared", "gruneisen_parameter": null, "slope_cm-1_per_GPa": null, "kinetic_energy_and_motion": "Ag 100%"}, {"frequency_cm-1": 41, "symmetry": "Eu", "allowed_in": "infrared", "gruneisen_parameter": null, "slope_cm-1_per_GPa": null, "kinetic_energy_and_motion": "Ag 83%, Se 15%"}, {"frequency_cm-1": 45, "symmetry": "Au", "allowed_in": "infrared", "gruneisen_parameter": null, "slope_cm-1_per_GPa": null, "kinetic_energy_and_motion": "Ag 63%, Se 31%"}, {"frequency_cm-1": 88, "symmetry": "Eu", "allowed_in": "infrared", "gruneisen_parameter": -0.3, "slope_cm-1_per_GPa": -1.7, "kinetic_energy_and_motion": "Se 65%, Ag 26%"}, {"frequency_cm-1": 89, "symmetry": "Eg", "allowed_in": "Raman", "gruneisen_parameter": -0.4, "slope_cm-1_per_GPa": -2.3, "kinetic_energy_and_motion": "Se 83%, Al 17%"}, {"frequency_cm-1": 155, "symmetry": "Ag", "allowed_in": "Raman", "gruneisen_parameter": 0.8, "slope_cm-1_per_GPa": 8.9, "kinetic_energy_and_motion": "Se 100%; stretches Ag–Se"}, {"frequency_cm-1": 163, "symmetry": "Bg", "allowed_in": "Raman", "gruneisen_parameter": -0.2, "slope_cm-1_per_GPa": -1.9, "kinetic_energy_and_motion": "Se 96%"}, {"frequency_cm-1": 172, "symmetry": "Bu", "allowed_in": "neither Raman nor infrared", "gruneisen_parameter": 0.09, "slope_cm-1_per_GPa": 1.1, "kinetic_energy_and_motion": "Se 100%"}, {"frequency_cm-1": 177, "symmetry": "Bg", "allowed_in": "Raman", "gruneisen_parameter": 0.93, "slope_cm-1_per_GPa": 11.3, "kinetic_energy_and_motion": "Se 97%"}, {"frequency_cm-1": 204, "symmetry": "Ag", "allowed_in": "Raman", "gruneisen_parameter": 0.17, "slope_cm-1_per_GPa": 2.4, "kinetic_energy_and_motion": "Se 100%"}, {"frequency_cm-1": 230, "symmetry": "Eu", "allowed_in": "infrared", "gruneisen_parameter": 0.48, "slope_cm-1_per_GPa": 7.6, "kinetic_energy_and_motion": "Ag 54%, Se 45%; stretches Ag–Se"}, {"frequency_cm-1": 287, "symmetry": "Eg", "allowed_in": "Raman", "gruneisen_parameter": 0.1, "slope_cm-1_per_GPa": 2.0, "kinetic_energy_and_motion": "Al 83%, Se 17%; stretches Al–Se"}, {"frequency_cm-1": 318, "symmetry": "Au", "allowed_in": "infrared", "gruneisen_parameter": -0.03, "slope_cm-1_per_GPa": -0.6, "kinetic_energy_and_motion": "Al 85%; stretches Al–Se"}, {"frequency_cm-1": 369, "symmetry": "Eu", "allowed_in": "infrared", "gruneisen_parameter": 0.04, "slope_cm-1_per_GPa": 1.1, "kinetic_energy_and_motion": "Al 78%, Se 21%; stretches Al–Se"}, {"frequency_cm-1": 438, "symmetry": "Bg", "allowed_in": "Raman", "gruneisen_parameter": 0.19, "slope_cm-1_per_GPa": 5.6, "kinetic_energy_and_motion": "Al 93%; stretches Al–Se"}], "bulk_modulus_GPa": 15, "percent_change_of_axes_for_1_percent_of_volume": {"a": 0.42, "c": 0.16}}, "ground_state": {"method": "r²SCAN+rVV10", "program": "dft", "energy_above_hull_meV_per_atom": 97, "magnetic_order": "none"}, "notes_on_the_results": {"notes": ["A separate calculation of its harmonic spectrum, by frozen waves, found no imaginary mode at its own wavevectors.", "The remaining notes are on the crystal's structure and ground state.", "The crystal lies 97 meV per atom above another structure of this formula, a measured one (COD 1509160) in space group I-42d."]}, "run_times": {"this_property": ["r²SCAN+rVV10 relaxation in a fixed cell, 5 runs (8 atoms, 180 k-points): from 7 s (1 step) to 15 s (4 steps) on 16 vCPUs (AMD EPYC), summing to 49 s.", "r²SCAN+rVV10 finite-difference Γ-point phonons with their ground state, 2 runs (8 atoms, 48 k-points): 19 to 30 s each on 16 vCPUs (AMD EPYC).", "r²SCAN+rVV10 finite-difference Γ-point phonons with their ground state (8 atoms, 48 k-points): 22 s on 16 vCPUs (AMD EPYC).", "Together these used 32 vCPU-minutes."]}}